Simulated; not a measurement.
{"formula": "Zr2Ni2Sn", "space_group": "P4/mbm", "property": "shifts of the vibrations at Γ with pressure", "method": {"name": "harmonic modes at Γ, from force constants by perturbation theory in r²SCAN, in cells with 2% less and more volume, with the shape and atoms relaxed", "program": "The DFT code, with our own scripts for the modes and their slopes", "known_error": "In our only test on a metal, Sb, the slope was nearly twice the measured one, while in 14 insulators without moments, half of 62 measured slopes, all under 10 cm⁻¹ per GPa, were met within 0.4."}, "notes": ["A Grüneisen parameter is −d ln ν/d ln V, and a slope is that times the frequency over the bulk modulus, both at zero pressure and 0 K.", "In our tests, two codes' Grüneisen parameters differed by up to 0.15 for lines above 170 cm⁻¹, and mostly by up to 0.4 for those from 90 to 150, and none under 90 was compared. For a line near 90 cm⁻¹ that pressure softens fast, they were −5.9 and −4.4.", "In our tests on 20 non-magnetic metals in r²SCAN, 1.5 times the k-points along each axis changed the highest line's Grüneisen parameter by 3% or less in 18, and by 10 and 14% in the other two.", "The k-points can move a metal's low modes far: in our tests a denser mesh raised one by half in one metal, and made a large imaginary one real in another.", "The values leave out spin–orbit coupling.", "The remaining notes are on the crystal's structure and ground state.", "A real form can lie above another if it is made at high pressure or temperature. DFT can also misrank two forms, as r²SCAN puts rutile above anatase, and hcp Co above bcc."], "caution": "Some of these results are doubtful; see the notes after them.", "values": {"highest_mode_slope_cm-1_per_GPa": 2.7, "highest_mode_gruneisen_parameter": 1.54, "least_gruneisen_parameter_of_modes_from_50_cm-1": 1.2, "modes": [{"frequency_cm-1": 102, "symmetry": "A1u", "allowed_in": "neither Raman nor infrared", "gruneisen_parameter": 1.7, "slope_cm-1_per_GPa": 1.2, "kinetic_energy_and_motion": "Sn 100%"}, {"frequency_cm-1": 103, "symmetry": "Eu", "allowed_in": "infrared", "gruneisen_parameter": 1.8, "slope_cm-1_per_GPa": 1.3, "kinetic_energy_and_motion": "Sn 54%, Zr 38%"}, {"frequency_cm-1": 115, "symmetry": "A2u", "allowed_in": "infrared", "gruneisen_parameter": 1.7, "slope_cm-1_per_GPa": 1.3, "kinetic_energy_and_motion": "Sn 68%, Ni 26%"}, {"frequency_cm-1": 117, "symmetry": "Eg", "allowed_in": "Raman", "gruneisen_parameter": 2.0, "slope_cm-1_per_GPa": 1.6, "kinetic_energy_and_motion": "Zr 72%, Ni 28%"}, {"frequency_cm-1": 125, "symmetry": "B1g", "allowed_in": "Raman", "gruneisen_parameter": 1.9, "slope_cm-1_per_GPa": 1.6, "kinetic_energy_and_motion": "Ni 55%, Zr 45%"}, {"frequency_cm-1": 138, "symmetry": "B1u", "allowed_in": "neither Raman nor infrared", "gruneisen_parameter": 2.0, "slope_cm-1_per_GPa": 1.9, "kinetic_energy_and_motion": "Zr 78%, Ni 22%"}, {"frequency_cm-1": 141, "symmetry": "A1g", "allowed_in": "Raman", "gruneisen_parameter": 1.2, "slope_cm-1_per_GPa": 1.1, "kinetic_energy_and_motion": "Zr 90%"}, {"frequency_cm-1": 144, "symmetry": "A2g", "allowed_in": "neither Raman nor infrared", "gruneisen_parameter": 1.7, "slope_cm-1_per_GPa": 1.7, "kinetic_energy_and_motion": "Zr 90%"}, {"frequency_cm-1": 145, "symmetry": "Eu", "allowed_in": "infrared", "gruneisen_parameter": 1.6, "slope_cm-1_per_GPa": 1.6, "kinetic_energy_and_motion": "Sn 62%, Ni 28%"}, {"frequency_cm-1": 157, "symmetry": "B1g", "allowed_in": "Raman", "gruneisen_parameter": 2.1, "slope_cm-1_per_GPa": 2.3, "kinetic_energy_and_motion": "Zr 55%, Ni 45%"}, {"frequency_cm-1": 162, "symmetry": "B1u", "allowed_in": "neither Raman nor infrared", "gruneisen_parameter": 2.0, "slope_cm-1_per_GPa": 2.2, "kinetic_energy_and_motion": "Ni 78%, Zr 22%"}, {"frequency_cm-1": 166, "symmetry": "Eg", "allowed_in": "Raman", "gruneisen_parameter": 2.4, "slope_cm-1_per_GPa": 2.8, "kinetic_energy_and_motion": "Ni 72%, Zr 28%"}, {"frequency_cm-1": 171, "symmetry": "A2g", "allowed_in": "neither Raman nor infrared", "gruneisen_parameter": 2.31, "slope_cm-1_per_GPa": 2.7, "kinetic_energy_and_motion": "Ni 90%"}, {"frequency_cm-1": 172, "symmetry": "Eu", "allowed_in": "infrared", "gruneisen_parameter": 2.3, "slope_cm-1_per_GPa": 2.7, "kinetic_energy_and_motion": "Ni 49%, Zr 48%"}, {"frequency_cm-1": 179, "symmetry": "A2u", "allowed_in": "infrared", "gruneisen_parameter": 2.88, "slope_cm-1_per_GPa": 3.6, "kinetic_energy_and_motion": "Zr 50%, Ni 46%"}, {"frequency_cm-1": 179, "symmetry": "Eu", "allowed_in": "infrared", "gruneisen_parameter": 1.95, "slope_cm-1_per_GPa": 2.4, "kinetic_energy_and_motion": "Ni 53%, Sn 28%, Zr 19%"}, {"frequency_cm-1": 199, "symmetry": "Eu", "allowed_in": "infrared", "gruneisen_parameter": 2.01, "slope_cm-1_per_GPa": 2.8, "kinetic_energy_and_motion": "Zr 41%, Ni 34%, Sn 25%"}, {"frequency_cm-1": 205, "symmetry": "B2g", "allowed_in": "Raman", "gruneisen_parameter": 1.62, "slope_cm-1_per_GPa": 2.3, "kinetic_energy_and_motion": "Zr 96%"}, {"frequency_cm-1": 236, "symmetry": "A1g", "allowed_in": "Raman", "gruneisen_parameter": 2.02, "slope_cm-1_per_GPa": 3.3, "kinetic_energy_and_motion": "Ni 90%"}, {"frequency_cm-1": 251, "symmetry": "B2g", "allowed_in": "Raman", "gruneisen_parameter": 1.54, "slope_cm-1_per_GPa": 2.7, "kinetic_energy_and_motion": "Ni 96%"}], "bulk_modulus_GPa": 145, "percent_change_of_axes_for_1_percent_of_volume": {"a": 0.31, "c": 0.38}}, "structure": {"cell": {"a": 7.076, "c": 3.411}, "sites": [["Zr", "4g", 0.1693, 0.6693, 0], ["Ni", "4h", 0.3752, 0.8752, 0.5], ["Sn", "2b", 0, 0, 0.5]], "relaxed_in": "r²SCAN", "starting_structure": "a measured one from the Crystallography Open Database"}, "ground_state": {"method": "r²SCAN", "program": "dft", "energy_above_hull_meV_per_atom": 46, "magnetic_order": "none"}, "notes_on_the_results": {"notes": ["If it's really a metal, free electrons largely hide the infrared lines.", "Its harmonic spectrum, by frozen waves, has a mode of 71i cm⁻¹ at Z, so the crystal may distort at 0 K, and all of this is for the undistorted structure.", "The remaining notes are on the crystal's structure and ground state.", "Another structure of this formula, one from the Materials Project in space group P4_2/mnm, lies 9 meV per atom below the crystal."]}, "run_times": {"this_property": ["r²SCAN relaxation in a fixed cell, 5 runs (10 atoms, 500 k-points): from 12 s to 19 s (both of those: 4 steps) on 16 vCPUs, summing to 72 s.", "r²SCAN DFPT Γ-point phonons with their ground state, 3 runs (10 atoms, 500 k-points): 8.8 to 9.2 min each on 16 vCPUs (AMD EPYC), summing to 27 min.", "Together these used 7.5 vCPU-hours."]}}